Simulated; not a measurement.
{"formula": "TiRhZn2", "space_group": "F-43m", "property": "relaxed structure and formation energy", "method": {"name": "r²SCAN", "program": "dft", "known_error": "On alloys and other crystals with few anions or none in our tests, it missed measured formation enthalpies by 0.05 eV per atom and volumes by 1.5% on average. Its competing phases and elements may have used any of our builds. Put on one zero, their energies agreed within 0.13 meV per atom in nine of ten, but about one magnetic run in fifty ended in another state."}, "notes": ["A learned potential took the relaxation's first steps, and DFT finished it. No distortion of lower symmetry was looked for, except any that an order of spins or orbitals brings, so the crystal may be unstable against one.", "The hull is built from a list of measured and predicted phases of these elements, in the same method. Most of those were relaxed by a learned potential and then loosely by DFT, which in a few left the potential's cell as it was.", "In our tests the cohesive energies of 22 transition metals missed by 0.4 eV per atom on average, and a compound carries its elements' errors in proportion.", "The states at the Fermi level are averaged over about 0.1 eV.", "A label such as Zn1 counts that element's sites, in the structure's order.", "The formation energy is relative to ω-Ti (lower in r²SCAN than its usual form), fcc Rh and hcp Zn.", "Our list of phases has no other structure of this formula, so none was compared."], "structure": {"cell": {"a": 6.095}, "sites": [["Ti", "4a", 0, 0, 0], ["Rh", "4c", 0.25, 0.25, 0.25], ["Zn", "4b", 0.5, 0.5, 0.5], ["Zn", "4d", 0.75, 0.75, 0.75]], "relaxed_in": "r²SCAN", "before_relaxation": {"source": "a calculated one from the Open Quantum Materials Database", "space_group": "F-43m", "cell": {"a": 6.14}, "sites": [["Ti", "4a", 0, 0, 0], ["Rh", "4c", 0.25, 0.25, 0.25], ["Zn", "4b", 0.5, 0.5, 0.5], ["Zn", "4d", 0.75, 0.75, 0.75]]}}, "values": {"formation_energy_eV_per_atom": -0.453, "energy_above_hull_meV_per_atom": 94, "cohesive_energy_eV_per_atom": 3.72, "band_gap_eV": 0.0, "states_at_fermi_level_per_eV_per_atom": 0.73, "unenhanced_sommerfeld_coefficient_mJ_per_K2_per_mol_of_atoms": 1.72, "density_g_per_cm3": 8.26, "volume_Å3_per_atom": 14.15, "magnetic_order": "none", "dimensions_of_bonding": 3, "is_polar": false, "nearest_neighbours_Å": {"Rh–Zn": 2.64, "Ti–Rh": 2.64, "Zn–Zn": 2.64}, "neighbours": {"Ti": "4 Rh at 2.64 Å and 10 Zn (4 at 2.64 and 6 at 3.05 Å)", "Rh": "10 Zn (4 at 2.64 and 6 at 3.05 Å) and 4 Ti at 2.64 Å", "Zn1": "4 Rh at 2.64 Å, 4 Zn at 2.64 Å and 6 Ti at 3.05 Å", "Zn2": "4 Zn at 2.64 Å, 4 Ti at 2.64 Å and 6 Rh at 3.05 Å"}, "lowest_mixture_of_other_formulas": [{"formula": "TiRh2Zn", "space_group": "Fm-3m", "share_of_atoms": 0.458, "formation_energy_eV_per_atom": -0.856, "structure_is_from": "the Materials Project"}, {"formula": "TiZn2", "space_group": "P6_3/mmc", "share_of_atoms": 0.406, "formation_energy_eV_per_atom": -0.29, "structure_is_from": "the Materials Project"}, {"formula": "Rh2Zn11", "space_group": "I-43m", "share_of_atoms": 0.135, "formation_energy_eV_per_atom": -0.275, "structure_is_from": "the Materials Project"}], "energy_above_that_mixture_meV_per_atom": 94}, "notes_on_the_results": {"notes": ["No lower state came from starting with parallel or opposed spins."]}, "run_times": {"relaxation_and_ground_state": ["The learned potential PET-MAD, first guess at the structure, which DFT may not use (4 atoms): 15 s on 4 vCPUs (Intel Xeon).", "r²SCAN single point, 7 runs: from 5 s (4 atoms, 8×8×8 k-mesh, light settings) to 41 s (8 atoms, 256 k-points, spin-polarised, light settings) on 4 vCPUs (Intel Xeon), summing to 85 s.", "r²SCAN relaxation, 2 runs (4 atoms, 4 steps): 8 s (9×9×9 k-mesh) and 22 s (16×16×16 k-mesh) on 4 vCPUs (Intel Xeon).", "r²SCAN single point with band energies (4 atoms, 9×9×9 k-mesh, bands at 132 k-points): 23 s on 4 vCPUs (Intel Xeon).", "Together these used 10 vCPU-minutes."]}}